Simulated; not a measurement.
{"series": "CH3CH(CH2)NC(CH3)NCH(CH3)CH3* → CH3CH(CH)NC(CH3)NCH(CH3)CH3* + H*, on the clean faces of conductors", "what_changes": "the face", "about": "These values are gathered from the members' own records, and the series may have further members that aren't given here. A pair of members is compared in the methods that have both. The methods disagree on it if two put it in opposite orders, each by more than any stated margin, and it's otherwise too close to tell if one is within that margin. Signs are counted likewise. A percentage is null where the mean size is within the margin. Agreement between methods doesn't show that they're right.", "quantities": [{"quantity": "the reaction's energy, in eV", "methods_and_checks": ["Plane-wave PAW DFT. rev-vdW-DF2 made the structures and vibrations, from starts that learned potentials proposed, and r²SCAN+rVV10, optB88-vdW and RPBE are single points on those structures. optB88-vdW is close kin to rev-vdW-DF2, so their agreement shows little, and RPBE has no dispersion, so it binds large fragments too weakly. A star marks what is adsorbed. Each fragment is alone in its cell on a clean face, where a film that grows is crowded and rough. Energies are electronic, with no zero-point energy unless they say so. Against 9 binding energies of H, O and small molecules on Ru, Rh and Ir, derived from measurements, the mean absolute error was 0.33 eV (29% of the mean size) in rev-vdW-DF2, 0.49 (43%) in r²SCAN+rVV10, 0.33 (29%) in optB88-vdW and 0.29 (25%) in RPBE. In rev-vdW-DF2, all of them were too strong. RPBE's error is mostly that of NH₃ and two alkanes, which it binds too weakly or not at all. In rev-vdW-DF2, 7 differences between them of over 0.2 eV (0.61 on average) were 25% off, and 100% had the right sign. So rev-vdW-DF2 missed our pass mark (0.2 eV and 25%, with differences under 50% off and 85% right in sign). Trends between faces are barely tested. No measured case had a halogen, a precursor or a large ligand, or was on Mo or a compound."], "members": [{"member": "Co(0001)", "rev-vdW-DF2": -0.08, "r²SCAN+rVV10": 0.06, "optB88-vdW": -0.08, "RPBE": -0.18}, {"member": "CoAl(110)", "note": "CH3CH(CH)NC(CH3)NCH(CH3)CH3* had the program's warning on its electronic state: unconfirmed nonmagnetic state.", "rev-vdW-DF2": -0.18, "r²SCAN+rVV10": -0.18, "optB88-vdW": -0.14, "RPBE": -0.13}], "agreement": {"margin": 0.05, "all methods but RPBE": {"on_each_member's_sign": {"agree": 1, "disagree": 1}, "on_each_pair's_order": {"agree": 1, "disagree": 0}}, "all methods": {"on_each_member's_sign": {"agree": 1, "disagree": 1}, "on_each_pair's_order": {"agree": 0, "disagree": 0, "too_close_to_tell": 1}}, "r²SCAN+rVV10 against rev-vdW-DF2": {"on_each_member's_sign": {"agree": 1, "disagree": 1}, "on_each_pair's_order": {"agree": 1, "disagree": 0}, "mean_difference": 0.07, "mean_absolute_difference_as_percent_of_the_mean_size": 53.8, "mean_absolute_difference_in_changes_between_members_as_percent_of_their_mean_size": 140.0}, "optB88-vdW against rev-vdW-DF2": {"on_each_member's_sign": {"agree": 2, "disagree": 0}, "on_each_pair's_order": {"agree": 1, "disagree": 0}, "mean_difference": 0.02, "mean_absolute_difference_as_percent_of_the_mean_size": 15.4, "mean_absolute_difference_in_changes_between_members_as_percent_of_their_mean_size": 40.0}, "RPBE against rev-vdW-DF2": {"on_each_member's_sign": {"agree": 2, "disagree": 0}, "on_each_pair's_order": {"agree": 0, "disagree": 0, "too_close_to_tell": 1}, "mean_difference": -0.025, "mean_absolute_difference_as_percent_of_the_mean_size": 57.7, "mean_absolute_difference_in_changes_between_members_as_percent_of_their_mean_size": 150.0}}}, {"quantity": "the barrier, as the rise from the reactants to the highest of them, the top and the products, in eV", "methods_and_checks": ["Plane-wave PAW DFT. rev-vdW-DF2 made the structures and vibrations, from starts that learned potentials proposed, and r²SCAN+rVV10, optB88-vdW and RPBE are single points on those structures. optB88-vdW is close kin to rev-vdW-DF2, so their agreement shows little, and RPBE has no dispersion, so it binds large fragments too weakly. A star marks what is adsorbed. Each fragment is alone in its cell on a clean face, where a film that grows is crowded and rough. Energies are electronic, with no zero-point energy unless they say so. Against 15 barriers of small molecules on Ru, Rh, Ir and NiAl, derived from measurements (three are those of functionals that match molecular beams, one of them RPBE), the mean absolute error was 0.41 eV (46% of the mean size) in rev-vdW-DF2, 0.50 (55%) in r²SCAN+rVV10, 0.35 (39%) in optB88-vdW and 0.16 (18%) in RPBE. On average rev-vdW-DF2 put the 7 from the gas 0.56 eV (77%) too low, the 5 splittings on the surface 0.29 eV (31%) too low and the 3 recombinations 0.28 eV (22%) too high. In rev-vdW-DF2, 29 differences between them of over 0.2 eV (0.87 on average) were 58% off, and 86% had the right sign. So rev-vdW-DF2 missed our pass mark (0.2 eV and 25%, with differences under 50% off and 85% right in sign). RPBE met it. Trends between faces are barely tested. No measured case had a halogen, a precursor or a large ligand, or was on Mo or a silicide."], "members": [{"member": "Co(0001)", "note": "The top changes the cell's moment by -2.1 μB in rev-vdW-DF2, but by +0.4 in r²SCAN+rVV10, so their magnetic states may differ.", "rev-vdW-DF2": 0.54, "r²SCAN+rVV10": 0.83, "optB88-vdW": 0.58, "RPBE": 0.65}, {"member": "CoAl(110)", "note": "CH3CH(CH)NC(CH3)NCH(CH3)CH3* had the program's warning on its electronic state: unconfirmed nonmagnetic state. The top had the program's warning on its electronic state: unconfirmed nonmagnetic state.", "rev-vdW-DF2": 0.38, "r²SCAN+rVV10": 0.39, "optB88-vdW": 0.42, "RPBE": 0.43}], "agreement": {"margin": 0.05, "all methods but RPBE": {"on_each_member's_sign": {"agree": 2, "disagree": 0}, "on_each_pair's_order": {"agree": 1, "disagree": 0}}, "all methods": {"on_each_member's_sign": {"agree": 2, "disagree": 0}, "on_each_pair's_order": {"agree": 1, "disagree": 0}}, "r²SCAN+rVV10 against rev-vdW-DF2": {"on_each_member's_sign": {"agree": 2, "disagree": 0}, "on_each_pair's_order": {"agree": 1, "disagree": 0}, "mean_difference": 0.15, "mean_absolute_difference_as_percent_of_the_mean_size": 32.6, "mean_absolute_difference_in_changes_between_members_as_percent_of_their_mean_size": 175.0}, "optB88-vdW against rev-vdW-DF2": {"on_each_member's_sign": {"agree": 2, "disagree": 0}, "on_each_pair's_order": {"agree": 1, "disagree": 0}, "mean_difference": 0.04, "mean_absolute_difference_as_percent_of_the_mean_size": 8.7, "mean_absolute_difference_in_changes_between_members_as_percent_of_their_mean_size": 0.0}, "RPBE against rev-vdW-DF2": {"on_each_member's_sign": {"agree": 2, "disagree": 0}, "on_each_pair's_order": {"agree": 1, "disagree": 0}, "mean_difference": 0.08, "mean_absolute_difference_as_percent_of_the_mean_size": 17.4, "mean_absolute_difference_in_changes_between_members_as_percent_of_their_mean_size": 37.5}}}]}